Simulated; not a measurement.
{"formula": "HgS", "space_group": "P3_221", "property": "point defect", "of": {"defect": "Ag on Hg's site"}, "method": {"name": "HSE06 supercell at one k-point, with the atoms relaxed from where r²SCAN+rVV10 left them after a search in PBEsol, and corrected for its size, with r²SCAN+rVV10's changes of energy in a larger supercell of 144 atoms", "program": "VASP 6.6.1, with our DFT code for the band gap and the permittivities, and pydefect 0.10.1 for the correction", "known_error": "Only two deep acceptors' levels were checked, which were 0.06 and 0.13 eV deeper than measured; those tests had no larger supercell and no relaxation in the hybrid."}, "notes": ["Charges from +3 to −3 were calculated, in a supercell of 54 atoms whose images lie 12.0 Å apart. There, at one mean-value k-point, away from Γ, VASP relaxed 30 defect structures with PBEsol, and then, with r²SCAN+rVV10, the best at each charge that the defect held. A relaxation stops, often at its first step in the second functional, once it is predicted to gain under 4 meV more in the first or 8 meV in the second, and that gain is counted. One that runs out of steps may have up to 50 meV left. The size correction (after Kumagai and Oba) uses a static permittivity of 15 to 21 by axis.", "VASP then relaxed the perfect cell and six of the defect's structures in HSE06, on the same lattice but without dispersion forces. The perfect cell's atoms moved by up to 0.03 Å, which gained 0.07 eV, and the defect's structures were given the same moves beforehand. The valence-band top is the perfect cell's highest level, moved by r²SCAN's step from its k-point to the true top. The gap of 2.30 eV is HSE06's by our DFT code on r²SCAN's structure, plus the 0.09 eV by which relaxing widened it at the cell's k-point. These values leave out spin–orbit coupling, which narrows the ground state's gap by 0.02 eV.", "Only the nearest neighbours are listed, so longer bonds may be left out.", "The remaining notes are on the crystal's structure and ground state.", "The gap in r²SCAN+rVV10 is typically 20 to 30% too narrow, by our tests."], "caution": "Some of these results are doubtful; see the notes after them.", "values": {"host_band_gap_eV": 2.3, "stable_charges": null, "transition_levels": [{"charges": "+3/+1", "above_valence_band_eV": null, "below_conduction_band_eV": null}, {"charges": "+1/0", "above_valence_band_eV": null, "below_conduction_band_eV": null}, {"charges": "0/-1", "above_valence_band_eV": 0.6, "below_conduction_band_eV": 1.7}], "capture_of_a_carrier": {"charge_before": 0, "captures": "electron", "zero_phonon_line_eV": 1.7, "relaxation_energy_eV": 0.38, "mean_phonon_energy_meV": 20, "huang_rhys_factor": 19.3, "classical_barrier_to_nonradiative_capture_eV": 1.13, "emission_peak_if_radiative_eV": 1.32, "emission_width_at_300_K_eV": 0.34}}, "structure": {"cell": {"a": 4.161, "c": 9.534}, "sites": [["Hg", "3a", 0.2768, 0, "2/3"], ["S", "3b", 0.5076, 0, "1/6"]], "relaxed_in": "r²SCAN+rVV10", "starting_structure": "a measured one from the Crystallography Open Database"}, "ground_state": {"method": "r²SCAN+rVV10", "program": "our DFT code", "energy_above_hull_meV_per_atom": 0, "magnetic_order": "none"}, "notes_on_the_results": {"notes": ["The study in r²SCAN has these doubts. The closed shell at a charge of +1 came out unstable beside a stable open one, from whose structure it wasn't started. So a lower form or spin of it may have been missed, and its energy and levels aren't settled. The hybrid started only from its structures, so a level beside a charge of +1 isn't settled here either.", "With r²SCAN+rVV10, VASP also relaxed the states that are stable or nearly so in a larger supercell, of 144 atoms whose images lie 15.7 Å apart, and corrected them likewise. That changed their energies by +0.50 eV at +3, +0.29 eV at +2, +0.32 eV at +1, −0.02 eV at 0 and −0.01 eV at −1. HSE06 wasn't run in that cell, and its energies at those charges are given the same changes. A still larger cell might move a level by up to as much again, either way.", "As the Fermi level rises through the gap, the defect's charge seems to go from +3 to +1, then 0, then −1. (+3/+1) isn't settled, and came out 0.18 eV above the valence-band top and 2.12 eV below the conduction-band bottom. It takes more than one electron at once, but there the charge +2 lies 0.08 eV higher, so near that a negative U isn't shown. (+1/0) isn't settled, and came out 0.32 eV above the valence-band top and 1.98 eV below the conduction-band bottom. (0/−1) lies 0.60 eV above the valence-band top and 1.70 eV below the conduction-band bottom.", "Counting from the valence-band top, the study from r²SCAN+rVV10's energies, in HSE06's gap of 2.21 eV on r²SCAN's structure, has (+3/0) at 0.14 eV; (0/−1) at 0.75 eV. Not all of that study's levels are settled.", "At a charge of −1, it has 2 S at 2.41 Å, where Hg had 2 S at 2.37 Å. At a charge of 0, with one unpaired electron and 75% of the atoms' spin on one Ag and three S, it has 4 S at 2.42 to 2.77 Å, where Hg had 2 S at 2.37 Å. At a charge of +1, it has 4 S at 2.47 to 2.97 Å, where Hg had 2 S at 2.37 Å, and lies 0.7 Å off the site, and 2 S atoms have moved 0.8 to 1.0 Å off their sites. At a charge of +3, it has 4 S at 2.38 to 2.57 Å, where Hg had 2 S at 2.37 Å (of which 1 S is now 3.55 Å away), and lies 1.8 Å off the site, and one S atom has moved 2.9 Å towards the defect's site.", "The defect's own relaxation in HSE06 gained 0.03 eV at +3, 0.04 eV at +2, 0.03 eV at +1, 0.01 eV at 0 and 0.02 eV at −1.", "At a charge of 0 the defect can capture an electron from the conduction-band bottom, which frees 1.70 eV. The atoms then move, by 5.4 amu^½ Å in mass-weighted distance, and give 0.38 eV to phonons, so the emission peaks at 1.32 eV. Of that relaxation, 0.15 eV is the correction for the cell's size, mostly for the ions' polarisation beyond it. The motion and its forces are only those within the cell. By the forces that set off that motion, the phonons' mean energy is 20 meV, and so the Huang–Rhys factor is 19. That makes the band 0.21 eV wide at half its height in the cold, and 0.34 eV at 300 K. The two states' parabolas cross 1.1 eV up, which is the classical barrier to capture without light. Any error in HSE06's gap passes into these energies. Stiff modes rule the phonons' mean energy, so the Huang–Rhys factor is a lower bound. In our one test, HSE06 put the emission of C in GaN 0.6 eV too low.", "Where Ag has a partly filled d or f shell, its levels are less sure, since its starting structures and spins are r²SCAN's, and a hybrid too can misplace such a shell. That near the valence-band top, and at so high a charge, (+3/+1) may not lie in the gap at all, given the error of the correction for the cell's size."]}, "run_times": {"this_property": ["Our DFT code, r²SCAN single point, 2 runs (6 atoms): 6 s (72 k-points) and 11 s (300 k-points) on 4 vCPUs (AMD EPYC).", "Our DFT code, r²SCAN single point with band energies, 4 runs (6 atoms): from 6 s (72 k-points, bands at 12 k-points) to 11 s (72 k-points, bands at 69 k-points) on 4 vCPUs (AMD EPYC), summing to 30 s.", "Our DFT code, HSE06 single point with band energies (6 atoms, 72 k-points, bands at 2 k-points): 20 s on 16 vCPUs (AMD EPYC).", "Our DFT code, r²SCAN DFPT Γ-point phonons, permittivity and Born charges with their ground state (6 atoms, 144 k-points, further k-points of its own for the field's response): 19 s on 16 vCPUs (AMD EPYC).", "pydefect, finite-size charge corrections, 47 runs: 2 to 4 s each on 4 vCPUs, summing to 1.8 min.", "Its runs, timed or not, include those on the perfect crystal, and the semilocal search for the defect's structures."]}}